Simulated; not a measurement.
{"formula": "Sr2LaYS4", "space_group": "P2/m", "property": "relaxed structure and formation energy", "method": {"name": "r²SCAN+rVV10", "program": "dft"}, "notes": ["A learned potential took the relaxation's first steps, and DFT finished it. No distortion of lower symmetry was looked for, except any that an order of spins or orbitals brings, so the crystal may be unstable against one.", "The hull is built from a list of measured and predicted phases of these elements, in the same method. Most of those were relaxed by a learned potential and then loosely by DFT, which in a few left the potential's cell as it was.", "In our tests the cohesive energies of 22 transition metals missed by 0.4 eV per atom on average, and a compound carries its elements' errors in proportion.", "The states at the Fermi level are averaged over about 0.1 eV.", "A label such as Sr1 counts that element's sites, in the structure's order.", "Our list of phases has no other structure of this formula, so none was compared."], "structure": {"cell": {"a": 7.109, "b": 4.095, "c": 7.211, "beta": 109.11}, "sites": [["Sr", "1a", 0, 0, 0], ["Sr", "1e", 0.5, 0.5, 0], ["La", "1f", 0, 0.5, 0.5], ["Y", "1g", 0.5, 0, 0.5], ["S", "2m", 0.2574, 0, 0.7411], ["S", "2n", 0.2646, 0.5, 0.2656]], "relaxed_in": "r²SCAN+rVV10", "before_relaxation": {"source": "a calculated one from the Alexandria database", "space_group": "P2/m", "cell": {"a": 7.141, "b": 4.118, "c": 7.259, "beta": 109.06}, "sites": [["Sr", "1a", 0, 0, 0], ["Sr", "1e", 0.5, 0.5, 0], ["La", "1f", 0, 0.5, 0.5], ["Y", "1g", 0.5, 0, 0.5], ["S", "2m", 0.2561, 0, 0.7398], ["S", "2n", 0.264, 0.5, 0.2663]]}}, "values": {"formation_energy_eV_per_atom": -2.388, "energy_above_hull_meV_per_atom": 53, "cohesive_energy_eV_per_atom": 5.48, "band_gap_eV": 0.0, "states_at_fermi_level_per_eV_per_atom": 0.38, "unenhanced_sommerfeld_coefficient_mJ_per_K2_per_mol_of_atoms": 0.9, "density_g_per_cm3": 4.45, "volume_Å3_per_atom": 24.79, "magnetic_order": "none", "dimensions_of_bonding": 3, "is_polar": false, "nearest_neighbours_Å": {"Y–S": 2.82, "La–S": 2.91, "Sr–S": 2.92}, "neighbours": {"Sr1": "6 S at 3.01 Å [SrS₆ octahedron, angles 86 to 94°]", "Sr2": "6 S (4 at 2.92 and 2 at 2.93 Å) [SrS₆ octahedron, angles 86 to 94°]", "La": "6 S at 2.91 Å [LaS₆ octahedron, angles 87 to 93°]", "Y": "6 S (2 at 2.82 and 4 at 2.83 Å) [YS₆ octahedron]", "S1": "1 Y at 2.82 Å, 2 La at 2.91 Å and 3 Sr (2 at 2.92 and 1 at 3.01 Å)", "S2": "2 Y at 2.83 Å, 1 La at 2.91 Å and 3 Sr (1 at 2.93 and 2 at 3.01 Å)"}, "lowest_mixture_of_other_formulas": [{"formula": "SrS", "space_group": "Fm-3m", "share_of_atoms": 0.5, "formation_energy_eV_per_atom": -2.489, "structure_is_from": "the Materials Project"}, {"formula": "LaYS2", "space_group": "R-3m", "share_of_atoms": 0.5, "formation_energy_eV_per_atom": -2.393, "structure_is_by_analogy": true}], "energy_above_that_mixture_meV_per_atom": 53}, "notes_on_the_results": {"notes": ["Through its 6 S, Sr1 shares edges with 6 Sr, 4 La and 2 Y, and corners with 6 Y. Through its 6 S, Sr2 shares edges with 6 Sr, 2 La and 4 Y, and corners with 6 La. Through its 6 S, La shares edges with 6 Sr, 2 La and 4 Y, and corners with 6 Sr. Through its 6 S, Y shares edges with 6 Sr, 4 La and 2 Y, and corners with 6 Sr.", "The formation energy is relative to fcc Sr (ferromagnetic in r²SCAN+rVV10, unlike the real metal; the moments lower that metal by about 8 meV per Sr atom), double hcp La, hcp Y (ferromagnetic in r²SCAN+rVV10, unlike the real metal; the moments lower that metal by about 40 meV per Y atom) and orthorhombic S₈.", "No lower state came from starting with parallel spins. The first, coarse run had moments, which died in the relaxation."], "on_the_method": {"known_error": "On compounds with a large volume per atom in our tests, it missed measured formation enthalpies by 0.06 eV per atom and volumes by 1.7% on average. Its competing phases and elements may have used any of our builds. Put on one zero, their energies agreed within 0.13 meV per atom in nine of ten, but about one magnetic run in fifty ended in another state."}}, "run_times": {"relaxation_and_ground_state": ["The learned potential PET-MAD, first guess at the structure, which DFT may not use (8 atoms): 10 s on 4 vCPUs (AMD EPYC).", "r²SCAN+rVV10 single point, 2 runs (8 atoms): 9 s (168 k-points, light settings) and 12 s (54 k-points, spin-polarised) on 4 vCPUs (AMD EPYC).", "r²SCAN+rVV10 single point, 3 runs (8 atoms): from 7 s (168 k-points, spin-polarised, light settings) to 10 s (420 k-points) on 16 vCPUs (AMD EPYC), summing to 25 s.", "r²SCAN+rVV10 relaxation, 2 runs (8 atoms, 200 k-points, spin-polarised, 5 steps): 17 s each on 16 vCPUs (AMD EPYC).", "r²SCAN+rVV10 single point with band energies (8 atoms, 240 k-points, bands at 324 k-points): 10 s on 16 vCPUs (AMD EPYC).", "Together these used 20 vCPU-minutes."]}}